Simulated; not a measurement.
{"formula": "Mg2VF6", "space_group": "P4_2/mnm", "property": "dielectric response", "method": {"name": "r²SCAN+U (U = 1 eV on V) finite displacements for the vibrations and the Born charges, by forces and Berry phases, and HSE06 perturbation theory for the electronic permittivity, at 0 K, in its magnetic order", "program": "dft", "known_error": "In our tests of this method on magnetic insulators in which HSE06 gave a value, most of them with a U, the electronic permittivity was typically 5% from the measured one (12 crystals, whose mean errors reached 10%), and the static one typically 7% (15, many measured at room temperature, whose mean errors reached 21%)."}, "notes": ["Perturbation theory here doesn't take r²SCAN with spin, so the electronic permittivity is HSE06's, on the same structure.", "The indices and the reflectance, at normal incidence, hold well below the gap and above the vibrations, and the polarisability is by Clausius and Mossotti's relation. A single permittivity is a mean over directions, and the single index and the reflectance follow from the mean electronic permittivity. The principal indices are listed lowest first, and the birefringence is their spread.", "Tensors have x along a and y in the plane of a and b, and a Born tensor is that of the atom at its site's listed position, with a row for each direction of the field. An element's sites are numbered in the structure's order.", "The listed frequencies are harmonic, at Γ and transverse, with each degenerate set given once. Stability away from Γ wasn't calculated.", "The remaining notes are on the crystal's structure and ground state.", "In our tests on five chlorides and bromides, the gap in r²SCAN with a U was up to 1.5 eV too narrow. We have tested no fluoride, whose gap may be several eV too narrow.", "r²SCAN+U can choose the wrong magnetic order, or give one to a crystal that really has none."], "caution": "The crystal's structure or ground state is in some doubt; see the notes after the results.", "structure": {"cell": {"a": 4.692, "c": 9.321}, "sites": [["Mg", "4e", 0, 0, 0.3332], ["V", "2a", 0, 0, 0], ["F", "4f", 0.3116, 0.3116, 0], ["F", "8j", 0.2996, 0.2996, 0.3265]], "relaxed_in": "r²SCAN+U (U = 1 eV on V)", "starting_structure": "a calculated one from the Alexandria database"}, "values": {"static_permittivity": 4.79, "electronic_permittivity": 2.08, "ionic_permittivity": 2.71, "refractive_index": 1.44, "principal_refractive_indices": [1.436, 1.436, 1.451], "birefringence": 0.015, "reflectance_below_the_gap": 0.033, "electronic_polarisability_Å3_per_formula_unit": 6.47, "static_permittivity_tensor": [[4.9, 0, 0], [0, 4.9, 0], [0, 0, 4.56]], "electronic_permittivity_tensor": [[2.06, 0, 0], [0, 2.06, 0], [0, 0, 2.11]], "born_charges_e": [{"site": "Mg", "mean": 2.07, "tensor": [[2.03, 0.08, 0], [0.08, 2.03, 0], [0, 0, 2.14]]}, {"site": "V", "mean": 2.03, "tensor": [[1.95, 0.14, 0], [0.14, 1.95, 0], [0, 0, 2.18]]}, {"site": "F1", "mean": -1.04, "tensor": [[-1.09, -0.37, 0], [-0.37, -1.09, 0], [0, 0, -0.93]]}, {"site": "F2", "mean": -1.02, "tensor": [[-0.96, -0.26, -0.12], [-0.26, -0.96, -0.12], [-0.12, -0.12, -1.15]]}], "infrared_active_frequencies_cm-1": [137, 194, 230, 277, 309, 365, 383, 384, 415, 430, 456, 482], "permittivity_that_each_adds": [0.0, 0.0, 0.7, 0.26, 0.0, 0.0, 0.21, 0.08, 0.6, 0.04, 0.8, 0.01], "other_optical_frequencies_cm-1": [75, 138, 151, 158, 182, 208, 214, 246, 264, 271, 272, 292, 327, 354, 378, 382, 416, 420, 420, 438, 452, 516, 519, 531, 571], "highest_polar_longitudinal_frequency_cm-1": 602}, "ground_state": {"method": "r²SCAN+U", "program": "dft", "energy_above_hull_meV_per_atom": 4, "magnetic_order": "ferromagnetic", "kind_of_order_is_decided_in_this_method": false}, "notes_on_the_results": {"notes": ["Of the 2.71 that the ions add to the mean permittivity, 0.80 comes from the vibration at 456 cm⁻¹ (kinetic energy 68% F and 24% Mg), 0.70 from that at 230 cm⁻¹ (76% F and 17% V) and 0.60 from that at 415 cm⁻¹ (52% Mg and 47% F). The polar vibrations' mean frequency, weighted by what each adds and taken over inverse squares, is 321 cm⁻¹.", "The lowest optical vibration's kinetic energy is 100% F, and the highest one's 60% Mg and 40% F.", "The structure's symmetry forbids piezoelectricity.", "For comparison, the crystal was relaxed again and calculated wholly in PBEsol, with a U of 2.4 eV on V. Its volume there is 0.7% larger. Its gap on the k-mesh is then 2.46 eV. That gives a mean electronic permittivity of 2.23 and a static one of 5.12, with the lowest vibration at 76 cm⁻¹. That relaxation, and any run in PBEsol with phonons or Berry phases, count in this record's times, but not in its values.", "The remaining notes are on the crystal's structure and ground state.", "The magnetic order is undecided, since the lowest states are too close to rank with confidence.", "The gap depends on the order: in r²SCAN+U and on the same k-points, another state, with opposed spins and no net moment, has a gap that is 0.16 eV wider."]}, "run_times": {"this_property": ["r²SCAN+U finite-difference Γ-point phonons with their ground state (18 atoms, 64 k-points, spin-polarised): 73 s on 16 vCPUs (AMD EPYC).", "r²SCAN+U single point with Berry-phase polarisation (18 atoms, 144 k-points, spin-polarised): 22 s on 4 vCPUs (Intel Xeon).", "r²SCAN+U single point with Berry-phase polarisation, 12 runs (18 atoms, 144 k-points, spin-polarised): 12 to 32 s each on 16 vCPUs (AMD EPYC), summing to 3.8 min.", "HSE06 single point (18 atoms, 32 k-points, spin-polarised): 23 s on 16 vCPUs (AMD EPYC).", "HSE06 DFPT permittivity and Born charges with their ground state (18 atoms, 32 k-points, further k-points of its own for the field's response, spin-polarised): 2.0 min on 32 vCPUs (AMD EPYC).", "PBEsol+U single point, 2 runs (18 atoms, spin-polarised): 12 s (75 k-points) and 20 s (192 k-points) on 4 vCPUs (AMD EPYC).", "PBEsol+U relaxation (18 atoms, 75 k-points, spin-polarised, 5 steps): 24 s on 4 vCPUs (AMD EPYC).", "PBEsol+U single point with band energies (18 atoms, 192 k-points, bands at 58 k-points, spin-polarised): 8 s on 16 vCPUs (AMD EPYC).", "PBEsol+U single point with band energies (18 atoms, 192 k-points, bands at 3 k-points, spin-polarised): 20 s on 4 vCPUs (AMD EPYC).", "PBEsol+U DFPT Γ-point phonons, permittivity and Born charges with their ground state (18 atoms, 64 k-points, further k-points of its own for the field's response, spin-polarised): 60 s on 16 vCPUs (AMD EPYC).", "Together these used 2.9 vCPU-hours."]}}